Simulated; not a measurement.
{"material": "amorphous Ge₃₄In₁₀Te₅₆", "family": "selector and phase-change alloys", "design": {"base": "Te", "second": "In", "second_percent": 10, "third": "Ge", "third_percent": 34, "fourth": null, "fourth_percent": 0}, "nominal_atomic_percent": {"Ge": 34.0, "In": 10.0, "Te": 56.0}, "method": "One cell of this glass, which learned potentials quenched from the melt and DFT then relaxed. One cell's values scatter about the glass's. The melts were cooled under a load, which was chosen to bring six trial glasses near their measured densities. So fast a quench leaves more disorder than a real glass has, and the composition may really crystallise or unmix. The cells were relaxed in r²SCAN+rVV10 at one k-point, without spin, first by VASP and then more tightly by our DFT code, which moved this cell's atoms by up to 0.29 Å. The density, the neighbours, the spectrum and HSE06's levels are our DFT code's, of the cells as it left them. The moduli, the formation energy and any dielectric constant are VASP's, of the cells as VASP had left them. A cell counts as relaxed if no force is over 0.15 eV/Å. A learned potential proposes how the ions follow a strain or a field, and directions in which it slides are pinned. That can leave one cell's modulus a fifth too high. The moduli are Voigt's averages, an upper bound. Neighbours are counted within 0.4 Å of the sum of their covalent radii but not across four-membered rings, and their means are over the atoms. The mean bond length averages each kind of bond's median. The formation energy is from the elements' crystals and molecules, whose runs had their own cutoff and k-meshes, with no correction. The electrons' responses are plain r²SCAN's. The spectrum is our DFT code's, of independent electrons on a 2×2×2 mesh, with the empty bands raised by HSE06's shift. Tauc's line is fitted where α is 100,000 to 400,000 per cm. The index is at 1550 nm, from that spectrum alone. The index leaves out the defects' absorption, below the Tauc gap or under 0.25 eV in r²SCAN. A nearly gapless cell's index can be a fifth from the others'. In plain r²SCAN this cell's gap is 0.35 eV at Γ, but 0.11 eV on the spectrum's mesh, so a gap at Γ overstates its band gap.", "check_against_measurements": {"summary": "Against measurements on chalcogenide films and glasses, this method's mean error, and its root-mean-square error in a change, were: density 3% low and 4% (32 cases, and 1 with no value); Young's modulus 14% low and 20% (32 cases); index 7% high and 11% (18 cases); dielectric constant κ 4% high and 24% (8 cases, and 2 with no value); Tauc gap 22% low and 29% (27 cases). Over amorphous materials of all sorts, they were 1% high and 2% for 50 bond lengths, and 1% high and 13% for 53 coordination numbers. Between like materials the Tauc gap did no better than predicting no change. There were too few cases to judge dielectric constant κ. No formation energy or thermal conductivity was compared. The check didn't have our DFT code's relaxation, spectra and levels, so the errors with those are untested.", "properties": {"density": {"bar": "met", "least_change_taken_as_resolved": "10%"}, "Young's modulus": {"bar": "missed, with an error in a change of 20%, against a bar of 13% and 44% for predicting no change", "least_change_taken_as_resolved": "22%"}, "refractive index": {"bar": "missed, with an error in a change of 11%, against a bar of 3.5% and 22% for predicting no change", "least_change_taken_as_resolved": "13%"}, "mean bond length": {"bar": "missed, with an error in a change of 2.7% among films, against a bar of 2% and 22% for predicting no change", "least_change_taken_as_resolved": "4%"}, "mean coordination number": {"bar": "missed, with an error in a change of 13% (15% among films), against a bar of 10% and 69% for predicting no change", "least_change_taken_as_resolved": "17%"}}, "failed": {"Tauc gap, between like materials": "an error in a change of 29%, against a bar of 9% and 24% for predicting no change"}}, "atoms_in_the_cell": {"Ge": 34, "In": 10, "Te": 56}, "density_g_per_cm3": 5.625, "youngs_modulus_gpa": null, "mean_coordination": 3.06, "mean_bond_length_angstrom": 2.772, "formation_energy_ev_per_atom": -0.037, "refractive_index": 4.334, "tauc_gap_ev": 0.558, "bulk_modulus_gpa": null, "shear_modulus_gpa": null, "hse06_gap_between_levels_at_gamma_ev": 0.601, "failures": ["It gave no response to a field. As VASP had left it, its gap in r²SCAN is under 0.25 eV, which is too narrow for a finite field."], "structure_from_the_learned_potential": {"cubic_cell_side_angstrom": 14.666, "positions_angstrom": {"Ge": [[6.352, 6.881, 7.704], [9.556, 13.094, 9.058], [13.45, 8.569, 0.871], [13.834, 8.174, 8.438], [7.07, 0.34, 5.903], [1.889, 10.387, 1.717], [4.043, 7.873, 0.268], [13.157, 13.936, 8.627], [9.784, 10.402, 0.284], [0.109, 2.829, 9.616], [2.89, 7.159, 6.45], [7.433, 1.18, 11.288], [9.109, 5.856, 2.582], [9.269, 12.276, 6.642], [4.524, 12.502, 4.065], [8.944, 12.27, 13.13], [11.393, 7.955, 12.623], [10.704, 6.416, 6.463], [11.179, 4.838, 14.606], [7.094, 4.425, 6.304], [3.441, 3.296, 11.035], [5.85, 11.331, 0.769], [10.461, 9.46, 4.203], [0.78, 5.506, 6.455], [6.412, 4.998, 13.452], [2.792, 6.667, 2.367], [0.325, 11.188, 5.053], [14.118, 3.177, 2.775], [4.635, 11.868, 11.926], [9.21, 9.461, 10.316], [9.288, 1.695, 12.972], [13.801, 6.256, 4.758], [5.776, 8.375, 3.921], [12.232, 10.307, 7.937]], "In": [[1.737, 14.466, 10.722], [0.738, 14.633, 2.588], [3.228, 7.637, 10.675], [5.791, 4.4, 2.392], [8.303, 14.211, 2.026], [8.969, 5.651, 11.197], [11.906, 0.261, 0.856], [1.149, 1.889, 13.895], [1.515, 10.684, 10.06], [11.117, 2.59, 6.297]], "Te": [[3.946, 5.824, 8.602], [7.757, 12.084, 10.69], [12.13, 10.324, 13.464], [2.006, 13.635, 4.854], [13.188, 6.41, 13.648], [11.654, 4.749, 4.377], [2.022, 2.448, 1.875], [3.867, 6.039, 13.003], [6.77, 6.886, 1.432], [7.03, 10.667, 2.982], [1.049, 3.078, 5.506], [5.879, 2.196, 7.212], [13.744, 1.612, 6.917], [3.541, 12.482, 1.404], [0.114, 6.198, 2.338], [4.332, 10.137, 9.845], [9.6, 9.672, 7.644], [12.593, 12.194, 6.015], [10.911, 3.649, 12.117], [2.519, 1.973, 8.803], [9.461, 1.009, 9.448], [2.954, 9.012, 3.73], [0.377, 8.269, 10.972], [9.646, 0.375, 5.242], [12.885, 8.649, 5.246], [1.636, 8.978, 14.256], [9.074, 7.308, 13.563], [13.7, 0.751, 10.983], [5.888, 0.212, 3.485], [0.999, 12.897, 8.407], [3.829, 5.092, 4.28], [6.818, 13.525, 14.301], [10.874, 8.217, 1.888], [10.522, 12.418, 2.046], [7.111, 7.73, 10.214], [8.694, 7.356, 4.843], [11.837, 12.013, 10.077], [5.455, 9.151, 6.596], [14.597, 14.011, 14.622], [13.785, 5.316, 8.457], [14.197, 11.222, 2.353], [7.998, 3.51, 3.916], [6.764, 3.79, 10.874], [10.824, 14.221, 12.846], [5.692, 9.791, 13.388], [12.812, 0.648, 3.548], [1.962, 12.106, 12.487], [9.341, 1.997, 1.001], [0.935, 4.006, 11.959], [13.064, 2.892, 0.215], [11.234, 7.296, 10.123], [6.567, 12.677, 6.955], [9.401, 4.329, 7.773], [3.589, 0.975, 12.536], [5.479, 2.883, 0.106], [1.377, 9.222, 7.329]]}}, "structure_relaxed_by_dft": {"cubic_cell_side_angstrom": 14.701, "positions_angstrom": {"Ge": [[6.191, 6.655, 7.589], [9.65, 13.14, 9.13], [13.407, 8.563, 0.867], [13.895, 8.312, 8.062], [7.106, 0.395, 5.946], [1.755, 10.493, 1.658], [4.132, 8.031, 0.322], [13.356, 13.909, 8.498], [9.626, 10.417, 0.305], [0.214, 2.986, 9.96], [2.718, 7.239, 6.483], [7.453, 1.152, 11.307], [9.246, 5.813, 2.637], [9.286, 12.389, 6.68], [4.552, 12.458, 4.051], [8.98, 12.361, 13.221], [11.346, 8.02, 12.647], [10.847, 6.381, 6.444], [11.079, 4.874, 14.574], [7.179, 4.37, 6.59], [3.539, 3.319, 11.24], [5.822, 11.433, 0.705], [10.479, 9.409, 4.217], [0.74, 5.484, 6.69], [6.606, 4.94, 13.563], [2.68, 6.773, 2.296], [0.256, 11.117, 4.906], [14.092, 3.158, 2.73], [4.561, 11.961, 11.872], [9.294, 9.347, 10.219], [9.266, 1.762, 13.044], [13.914, 6.186, 4.828], [5.417, 8.328, 3.62], [12.344, 10.444, 7.952]], "In": [[1.666, 14.437, 10.882], [0.663, 14.656, 2.584], [3.367, 7.657, 10.762], [5.755, 4.463, 2.451], [8.212, 14.293, 2.01], [9.182, 5.509, 10.921], [11.872, 0.318, 0.857], [1.11, 1.854, 13.946], [1.549, 10.593, 10.091], [11.38, 2.548, 6.418]], "Te": [[3.842, 5.814, 8.575], [7.851, 12.13, 10.77], [12.028, 10.383, 13.596], [1.925, 13.518, 4.791], [13.119, 6.439, 13.684], [11.778, 4.649, 4.439], [1.996, 2.417, 1.913], [4.051, 6.112, 13.123], [6.958, 6.826, 1.494], [6.905, 10.648, 2.922], [1.151, 3.148, 5.491], [5.895, 2.208, 7.399], [14.01, 1.521, 6.874], [3.518, 12.573, 1.459], [0.055, 6.127, 2.334], [4.418, 10.157, 9.824], [9.755, 9.768, 7.573], [12.66, 12.278, 6.051], [11.023, 3.612, 12.109], [2.461, 2.203, 8.959], [9.552, 1.026, 9.533], [2.58, 9.098, 3.748], [0.507, 8.043, 10.809], [9.68, 0.492, 5.254], [12.964, 8.607, 5.233], [1.644, 8.94, 14.291], [8.987, 7.181, 13.316], [13.717, 0.876, 11.0], [5.857, 0.235, 3.56], [1.212, 12.99, 8.483], [3.791, 5.303, 4.254], [6.788, 13.646, 14.298], [10.866, 8.143, 1.898], [10.377, 12.443, 2.024], [7.275, 7.499, 9.851], [8.803, 7.28, 4.923], [11.991, 12.06, 10.104], [5.577, 8.871, 6.394], [14.577, 14.035, 14.646], [13.703, 4.976, 8.655], [14.066, 11.322, 2.259], [7.885, 3.632, 4.168], [6.782, 3.761, 10.965], [10.815, 14.32, 12.885], [5.665, 9.916, 13.337], [12.749, 0.631, 3.549], [1.855, 12.04, 12.528], [9.325, 2.041, 1.081], [1.03, 4.189, 12.17], [13.049, 2.936, 0.185], [11.427, 7.468, 10.115], [6.576, 12.798, 7.055], [9.538, 4.335, 7.89], [3.583, 0.902, 12.585], [5.441, 2.918, 0.175], [1.495, 9.546, 7.278]]}}, "structure_as_vasp_had_left_it": {"cubic_cell_side_angstrom": 14.714, "positions_angstrom": {"Ge": [[6.205, 6.753, 7.636], [9.636, 13.153, 9.133], [13.469, 8.569, 0.84], [13.934, 8.257, 8.288], [7.105, 0.397, 5.954], [1.802, 10.479, 1.696], [4.118, 7.991, 0.301], [13.34, 13.938, 8.614], [9.659, 10.394, 0.332], [0.165, 2.907, 9.73], [2.758, 7.216, 6.437], [7.433, 1.146, 11.33], [9.201, 5.857, 2.605], [9.271, 12.372, 6.69], [4.541, 12.495, 4.081], [8.986, 12.345, 13.235], [11.345, 8.01, 12.669], [10.845, 6.428, 6.402], [11.091, 4.873, 14.603], [7.18, 4.419, 6.582], [3.496, 3.33, 11.207], [5.839, 11.422, 0.723], [10.508, 9.436, 4.204], [0.795, 5.5, 6.513], [6.558, 4.981, 13.54], [2.736, 6.75, 2.309], [0.243, 11.095, 4.965], [14.14, 3.164, 2.744], [4.606, 11.977, 11.913], [9.268, 9.371, 10.266], [9.249, 1.754, 13.07], [13.922, 6.239, 4.744], [5.565, 8.392, 3.781], [12.359, 10.426, 8.001]], "In": [[1.741, 14.477, 10.829], [0.672, 14.646, 2.553], [3.322, 7.663, 10.752], [5.78, 4.444, 2.446], [8.23, 14.285, 2.03], [9.161, 5.495, 10.964], [11.879, 0.305, 0.86], [1.067, 1.845, 13.901], [1.541, 10.66, 10.137], [11.333, 2.597, 6.34]], "Te": [[3.837, 5.819, 8.576], [7.842, 12.117, 10.77], [12.031, 10.386, 13.581], [1.932, 13.546, 4.798], [13.136, 6.429, 13.684], [11.775, 4.703, 4.365], [2.003, 2.395, 1.858], [3.965, 6.082, 13.103], [6.874, 6.862, 1.483], [6.963, 10.685, 2.949], [1.171, 3.076, 5.521], [5.908, 2.227, 7.387], [13.952, 1.562, 6.935], [3.536, 12.577, 1.467], [0.09, 6.185, 2.276], [4.389, 10.184, 9.855], [9.758, 9.753, 7.611], [12.654, 12.258, 6.069], [11.017, 3.592, 12.141], [2.525, 2.136, 8.917], [9.516, 1.029, 9.528], [2.727, 9.084, 3.766], [0.43, 8.154, 10.906], [9.684, 0.459, 5.267], [12.958, 8.615, 5.294], [1.633, 8.973, 14.307], [8.993, 7.168, 13.372], [13.761, 0.821, 11.0], [5.865, 0.251, 3.566], [1.167, 12.96, 8.461], [3.764, 5.194, 4.247], [6.796, 13.64, 14.322], [10.908, 8.142, 1.897], [10.426, 12.454, 2.029], [7.237, 7.516, 9.953], [8.77, 7.328, 4.893], [11.956, 12.078, 10.145], [5.708, 9.051, 6.539], [14.552, 14.013, 14.633], [13.862, 5.202, 8.554], [14.117, 11.289, 2.299], [7.923, 3.642, 4.165], [6.757, 3.756, 10.961], [10.798, 14.33, 12.89], [5.689, 9.903, 13.364], [12.787, 0.657, 3.563], [1.904, 12.108, 12.564], [9.343, 2.028, 1.094], [0.942, 4.114, 12.035], [13.07, 2.939, 0.206], [11.398, 7.421, 10.14], [6.548, 12.817, 7.077], [9.551, 4.367, 7.886], [3.601, 0.938, 12.606], [5.487, 2.916, 0.149], [1.482, 9.443, 7.328]]}}, "notes_on_the_results": {"why_null": "Values of youngs_modulus_gpa, bulk_modulus_gpa and shear_modulus_gpa that aren't known to be sound are left out."}, "run_times": ["melt and quench on a learned NEP in LAMMPS, and an anneal on PET-MAD-S 1.6, 6 runs (100 atoms): 1,053 to 1,311 s each on 4 vCPUs (AMD EPYC).", "r²SCAN+rVV10 relaxation in our DFT code, 6 runs (100 atoms): 54 to 130 s each on 8 vCPUs (AMD EPYC).", "r²SCAN optical spectrum and HSE06 levels in our DFT code, 6 runs (100 atoms): 116 to 359 s each on 16 vCPUs (AMD EPYC, Intel Xeon)."]}